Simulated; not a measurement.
{"formula": "AuInS2", "space_group": "I-42m", "property": "Mössbauer parameters", "of": {"nucleus": "197Au"}, "method": {"name": "r²SCAN+rVV10", "program": "dft", "known_error": "Those of linear gold(I) were 11 to 38% too small, and those of square-planar gold(III) up to 1.9 mm/s off, most of all where the measured one is near zero."}, "notes": ["Spin–orbit coupling is left out, which can move the gradients at and beside Au and In. In our tests it moved some heavy elements' by next to nothing, and Bi's in Bi₂Se₃ by over half.", "The line was fitted to shifts from −1.47 to +2.45 mm/s, so one outside that range may be further off.", "The remaining notes are on the crystal's structure and ground state.", "The gap in r²SCAN+rVV10 is typically 20 to 30% too narrow, by our tests.", "With spin–orbit coupling a gap in r²SCAN+rVV10 is usually too narrow, so it needn't be nearer the real one than the gap without."], "structure": {"cell": {"a": 5.583, "c": 12.923}, "sites": [["Au", "4e", 0, 0, 0.1105], ["In", "4d", 0, 0.5, 0.25], ["S", "8i", 0.2092, 0.2092, 0.3701]], "relaxed_in": "r²SCAN+rVV10", "starting_structure": "a calculated one from the Open Quantum Materials Database"}, "values": {"sites": {"Au": {"isomer_shift_mm_per_s": null, "quadrupole_splitting_mm_per_s": -6.01, "Vzz_1e21_V_per_m2": -54.6, "asymmetry": 0.49, "Vzz_axis": "at right angles to c (towards a neighbouring S)"}}}, "ground_state": {"method": "r²SCAN+rVV10", "program": "dft", "energy_above_hull_meV_per_atom": 60, "magnetic_order": "none"}, "notes_on_the_results": {"notes": ["The parameters are for atoms at rest. Velocities are for the γ ray of 77.3 keV. The splitting has the sign of eQVzz, for the ground level's tabulated quadrupole moment Q of +547 mb (Stone, IAEA, INDC(NDS)-0833, 2021).", "At Au the isomer shift comes out as +2.69 mm/s.", "By Löwdin's projections in the DFT code, Au's d orbitals hold 9.66 electrons, and dxy + dx²−y² − (dxz + dyz)/2 − dz² is +0.23, with z along the axis of Vzz. These counts move charge from anions to cations, so they compare only between sites with like neighbours, and to about 0.03 electron. A positive imbalance makes Vzz more positive, but uneven p orbitals, which aren't counted, often outweigh it.", "The isomer shift is against a source in Pt, from the density at the nucleus by a straight line that is fitted to the measured shifts of 12 sites. It misses those by nearly a fifth of their range, so the shift isn't given as a value.", "The remaining notes are on the crystal's structure and ground state.", "The crystal lies 60 meV per atom above another structure of this formula, one from OQMD in space group R-3m."]}, "run_times": {"this_property": ["r²SCAN+rVV10 single point with electric field gradients (8 atoms, 200 k-points): 16 s on 4 vCPUs (Intel Xeon).", "r²SCAN+rVV10 single point (8 atoms, 200 k-points): 26 s on 4 vCPUs (Intel Xeon).", "Together these used 2.8 vCPU-minutes."]}}